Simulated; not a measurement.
{"material": "amorphous SiO₂/largely crystalline HfO₂ with an oxide layer of 50% Ba and 50% Rb", "family": "dipole layers between amorphous silica and largely crystalline hafnia", "design": {"dopant": "Ba", "codopant": "Rb", "share": 50}, "added_cations_1e14_per_cm2": {"Ba": 3.63, "Rb": 3.63}, "method": "Learned potentials made this structure. NEP89 quenched the two films, and PET-MAD relaxed them, and then, with every mass set to 25 u, melted the middle of the stack at 5000 K, held it at 3200 K for 4.5 ps, cooled it to 1400 K in 9 ps and then to 100 K, and relaxed it. r²SCAN at 500 eV (PAW, Γ point, dipole correction) then relaxed it for up to 12 steps, towards 0.12 eV/Å. Atoms tagged 0 stayed where the potentials put them, and those tagged 2 moved as one body. The undoped stacks' and crystalline oxides' values were calculated beforehand in the DFT code, with the same PAW files. A threshold shift is the vacuum step of a blank, which is the same stack with a layer of HfO₂, less this stack's.", "check_against_measurements": "This method missed its check: for six elements, differences between mean shifts were 0.32 V off, where 0.25 was allowed and predicting no change gives 0.44. That supports a large change's direction, and not its size. The other quantities are unchecked. No measured shift was compared for Ba. No measured shift was compared for Rb.", "limits": "There is no silicon channel, gate metal or fixed charge, and the layer was put at the interface by hand. The potentials have no explicit long-range electrostatics. PET-MAD's energies favour large dipoles more than r²SCAN's do, so it probably exaggerates differences between layers. The slab's free faces can set its gap. The melt's height is fixed by an assumed volume for each oxide, which the added thickness mostly repeats.", "note": "This is one small glass. Its step scatters from glass to glass by 0.6 to 1.2 V, depending on the layer, so only the mean of many is a prediction. A state's shares are as the DFT code divides it among the atoms, and another division would give other shares.", "zero_of_the_shifts": "The blank only adds HfO₂ to HfO₂, which should shift nothing, yet its vacuum step lies 0.26 ± 0.05 V from that of the stack with no layer, for an unknown cause. So the zero of these shifts is unsure by about that much, and those from the blank were mostly more negative than the measured ones.", "threshold_shift_of_all_cells_V": {"mean": -1.64, "standard_error": 0.106, "cells": 126, "mean_from_the_stack_with_no_layer": -1.378}, "r2SCAN": {"vacuum_step_hafnia_less_silica_eV": 0.005, "slab_gap_eV": 4.064, "highest_filled_state_shares": {"O": 0.96, "Si": 0.0, "Hf": 0.04, "Rb": 0.0, "Ba": 0.0}, "lowest_empty_state_shares": {"O": 0.66, "Si": 0.26, "Hf": 0.01, "Rb": 0.03, "Ba": 0.04}, "threshold_shift_V": -0.739, "largest_force_left_eV_per_angstrom": 0.069, "dopants": {"Ba": {"effective_coordination_number": 5.77, "oxygen_bond_angstrom": 2.757, "share_of_its_oxygens_on_Si": 0.63, "share_of_its_oxygens_on_Hf": 0.48}, "Rb": {"effective_coordination_number": 5.95, "oxygen_bond_angstrom": 2.945, "share_of_its_oxygens_on_Si": 0.72, "share_of_its_oxygens_on_Hf": 0.52}}, "Si_O_Si_bridges": 43, "oxygens_on_one_Si": 11, "O_O_bonds": 0}, "structure_from_the_learned_potentials": {"cell_angstrom": [10.5, 10.5, 30.0], "elements": "O O Si O O O O O O O Si O O O Si Si O O Si Si O O Si Si O O Si O Si Si O Si Si Si Si Si O Si Si O Si O Si O O O O O Si O O O O O O Si O O O O O O O Si O O Si O O O O O O Hf Hf Hf O O O Hf O O O O O Hf O O O Hf Hf Hf O O O Hf O O O O O Hf O O O O O O O Hf O O O O Hf O Hf O O Hf Hf O O O Hf O O O O O Hf O Hf Hf Hf Hf O Hf O O O Hf O Hf Rb Ba Ba Ba O O O Rb Rb O O Ba Rb O", "tags": "10100010110100101111011010000011100011111111101011110000100000100001011122112221211122111112122221211212212122121111121221112222222111121112222111111111111111", "positions_angstrom": [[8.363, 8.67, 10.235], [10.096, 2.97, 6.294], [1.139, 8.704, 13.305], [10.276, 7.886, 8.418], [8.275, 9.634, 7.774], [0.673, 5.413, 7.536], [8.009, 1.96, 12.281], [6.567, 9.819, 5.629], [1.127, 6.297, 10.001], [2.155, 9.453, 14.303], [7.968, 6.648, 6.643], [6.97, 1.954, 14.707], [10.433, 0.871, 7.839], [6.603, 4.826, 8.635], [5.768, 9.07, 13.497], [10.237, 1.318, 6.284], [1.921, 4.584, 11.921], [2.906, 9.656, 16.754], [7.653, 3.425, 15.021], [2.419, 5.498, 10.674], [8.426, 7.992, 5.788], [3.549, 2.708, 11.318], [8.365, 3.583, 12.288], [3.906, 7.888, 8.193], [3.579, 6.56, 11.0], [9.047, 0.356, 5.66], [1.273, 0.52, 8.67], [5.052, 3.951, 6.814], [8.095, 9.594, 6.161], [8.754, 8.41, 8.726], [7.341, 2.241, 9.024], [3.459, 8.316, 11.343], [3.102, 2.873, 9.762], [2.573, 0.771, 6.13], [4.541, 2.48, 7.265], [5.128, 10.182, 6.294], [10.439, 7.83, 13.907], [3.269, 8.932, 15.361], [1.51, 0.184, 11.466], [7.091, 8.241, 13.851], [7.859, 3.7, 9.216], [4.855, 8.423, 12.272], [2.337, 3.035, 12.43], [2.853, 4.451, 9.501], [9.809, 4.124, 12.536], [2.347, 10.496, 7.566], [8.746, 0.122, 14.13], [4.578, 6.407, 8.044], [7.546, 0.969, 13.532], [6.311, 0.059, 12.928], [2.998, 10.009, 11.456], [1.367, 1.732, 11.99], [7.896, 7.128, 8.212], [5.435, 1.147, 6.976], [3.135, 2.264, 6.468], [9.962, 4.317, 7.257], [7.039, 3.978, 16.401], [4.354, 2.448, 8.871], [2.32, 7.533, 7.955], [6.473, 6.124, 6.286], [8.878, 5.3, 6.533], [1.109, 0.936, 5.449], [4.056, 8.557, 9.693], [0.96, 6.769, 8.43], [9.624, 3.639, 8.703], [4.681, 8.892, 7.18], [5.628, 5.337, 7.437], [1.881, 1.937, 9.274], [3.78, 10.468, 5.37], [0.482, 9.938, 12.479], [2.545, 3.026, 13.983], [0.905, 10.226, 9.997], [5.812, 5.684, 22.619], [7.066, 2.182, 24.2], [7.347, 7.573, 17.61], [7.001, 2.184, 20.535], [8.535, 5.686, 22.806], [5.812, 2.182, 22.618], [5.774, 0.433, 24.575], [8.585, 5.45, 20.382], [5.773, 7.439, 24.575], [1.905, 2.906, 19.93], [7.111, 8.562, 19.477], [8.691, 7.036, 16.234], [0.52, 3.934, 24.567], [9.651, 7.434, 23.093], [7.51, 9.323, 16.639], [2.043, 7.847, 12.243], [4.795, 7.425, 21.01], [0.951, 9.365, 17.853], [8.844, 3.651, 17.567], [7.069, 9.181, 24.2], [4.216, 0.38, 21.033], [3.287, 2.185, 22.815], [5.815, 9.179, 22.617], [9.649, 3.934, 23.092], [0.52, 0.434, 24.568], [4.214, 4.037, 21.043], [8.536, 9.183, 22.806], [9.79, 3.923, 20.936], [3.189, 7.356, 15.717], [4.399, 7.437, 23.105], [9.218, 3.299, 15.476], [8.216, 7.432, 24.623], [2.961, 3.934, 24.627], [9.45, 5.228, 18.575], [5.773, 3.936, 24.575], [3.992, 5.868, 18.913], [8.214, 3.934, 24.619], [1.812, 9.183, 24.2], [1.801, 7.601, 18.341], [0.519, 7.434, 24.568], [9.698, 8.974, 18.748], [5.359, 2.241, 19.439], [0.138, 1.968, 19.678], [8.321, 2.38, 19.041], [3.646, 2.22, 20.466], [0.563, 5.678, 22.611], [7.423, 4.194, 13.56], [1.813, 5.682, 24.199], [7.068, 5.684, 24.2], [5.6, 7.138, 16.952], [4.508, 9.098, 18.773], [9.67, 0.547, 20.911], [9.65, 0.435, 23.094], [3.284, 9.187, 22.814], [2.96, 0.435, 24.63], [3.285, 5.686, 22.813], [0.559, 2.182, 22.613], [8.216, 0.433, 24.622], [4.401, 0.435, 23.106], [10.46, 9.622, 16.142], [8.79, 8.8, 15.252], [8.763, 9.276, 20.387], [5.473, 9.305, 20.438], [4.401, 3.937, 23.103], [6.985, 6.046, 19.192], [5.39, 5.606, 20.326], [1.207, 0.462, 18.969], [0.562, 9.179, 22.612], [8.533, 2.183, 22.806], [1.814, 2.184, 24.199], [2.959, 7.434, 24.628], [3.795, 7.552, 17.786], [5.545, 0.722, 16.964], [0.565, 1.47, 14.979], [6.445, 0.298, 10.095], [9.67, 6.584, 11.81], [7.862, 4.207, 10.813], [4.733, 9.364, 14.737], [0.042, 2.687, 17.768], [6.273, 6.575, 10.738], [4.854, 5.298, 14.905], [9.285, 7.321, 20.969], [7.011, 4.208, 20.865], [1.594, 5.616, 20.137], [0.712, 5.764, 15.691], [7.06, 0.179, 20.716]]}, "structure_after_r2SCAN": {"cell_angstrom": [10.5, 10.5, 30.0], "elements": "O O Si O O O O O O O Si O O O Si Si O O Si Si O O Si Si O O Si O Si Si O Si Si Si Si Si O Si Si O Si O Si O O O O O Si O O O O O O Si O O O O O O O Si O O Si O O O O O O Hf Hf Hf O O O Hf O O O O O Hf O O O Hf Hf Hf O O O Hf O O O O O Hf O O O O O O O Hf O O O O Hf O Hf O O Hf Hf O O O Hf O O O O O Hf O Hf Hf Hf Hf O Hf O O O Hf O Hf Rb Ba Ba Ba O O O Rb Rb O O Ba Rb O", "tags": "10100010110100101111011010000011100011111111101011110000100000100001011122112221211122111112122221211212212122121111121221112222222111121112222111111111111111", "positions_angstrom": [[8.324, 8.704, 10.213], [10.096, 2.97, 6.294], [1.044, 8.536, 13.236], [10.276, 7.886, 8.418], [8.275, 9.634, 7.774], [0.673, 5.413, 7.536], [7.81, 1.711, 12.154], [6.567, 9.819, 5.629], [1.107, 6.258, 9.976], [2.071, 9.264, 14.239], [7.968, 6.648, 6.643], [6.847, 1.769, 14.609], [10.433, 0.871, 7.839], [6.603, 4.826, 8.635], [5.664, 8.888, 13.501], [10.237, 1.318, 6.284], [1.774, 4.513, 11.827], [2.782, 9.498, 16.696], [7.572, 3.212, 14.948], [2.389, 5.431, 10.622], [8.426, 7.992, 5.788], [3.482, 2.715, 11.322], [8.297, 3.289, 12.214], [3.906, 7.888, 8.193], [3.566, 6.459, 10.955], [9.047, 0.356, 5.66], [1.273, 0.52, 8.67], [5.052, 3.951, 6.814], [8.095, 9.594, 6.161], [8.754, 8.41, 8.726], [7.338, 2.214, 8.888], [3.407, 8.194, 11.335], [3.089, 2.847, 9.753], [2.573, 0.771, 6.13], [4.541, 2.48, 7.265], [5.128, 10.182, 6.294], [10.357, 7.642, 13.83], [3.163, 8.759, 15.323], [1.474, 0.054, 11.46], [6.97, 8.036, 13.838], [7.845, 3.657, 9.171], [4.757, 8.224, 12.304], [2.214, 2.964, 12.396], [2.823, 4.41, 9.442], [9.805, 3.61, 12.48], [2.347, 10.496, 7.566], [8.64, -0.068, 14.054], [4.578, 6.407, 8.044], [7.423, 0.754, 13.468], [6.186, -0.149, 12.89], [2.949, 9.869, 11.475], [1.353, 1.597, 11.963], [7.896, 7.128, 8.212], [5.435, 1.147, 6.976], [3.135, 2.264, 6.468], [9.962, 4.317, 7.257], [6.948, 3.786, 16.307], [4.354, 2.448, 8.871], [2.32, 7.533, 7.955], [6.473, 6.124, 6.286], [8.878, 5.3, 6.533], [1.109, 0.936, 5.449], [4.053, 8.502, 9.706], [0.96, 6.769, 8.43], [9.624, 3.639, 8.703], [4.681, 8.892, 7.18], [5.628, 5.337, 7.437], [1.865, 1.929, 9.262], [3.78, 10.468, 5.37], [0.418, 9.804, 12.436], [2.407, 2.999, 13.946], [0.909, 10.172, 9.96], [5.731, 5.414, 22.522], [6.986, 1.912, 24.103], [7.263, 7.328, 17.536], [6.91, 1.915, 20.475], [8.454, 5.416, 22.708], [5.732, 1.913, 22.521], [5.694, 0.164, 24.478], [8.507, 5.189, 20.289], [5.692, 7.169, 24.477], [1.812, 2.667, 19.847], [7.028, 8.33, 19.386], [8.603, 6.822, 16.135], [0.439, 3.665, 24.47], [9.57, 7.165, 22.996], [7.428, 9.104, 16.589], [1.96, 7.693, 12.167], [4.705, 7.155, 20.912], [0.867, 9.128, 17.791], [8.741, 3.363, 17.497], [6.988, 8.911, 24.103], [4.128, 0.108, 20.938], [3.206, 1.915, 22.717], [5.734, 8.91, 22.52], [9.569, 3.665, 22.995], [0.44, 0.164, 24.47], [4.125, 3.764, 20.944], [8.456, 8.914, 22.709], [9.714, 3.647, 20.823], [3.099, 7.177, 15.646], [4.318, 7.167, 23.008], [9.122, 3.035, 15.402], [8.136, 7.163, 24.526], [2.881, 3.665, 24.53], [9.339, 4.964, 18.458], [5.693, 3.667, 24.478], [3.924, 5.602, 18.819], [8.133, 3.665, 24.522], [1.731, 8.914, 24.103], [1.714, 7.34, 18.216], [0.439, 7.164, 24.47], [9.621, 8.707, 18.674], [5.271, 1.975, 19.373], [0.046, 1.722, 19.607], [8.222, 2.102, 18.959], [3.542, 1.945, 20.378], [0.482, 5.409, 22.514], [7.418, 3.986, 13.472], [1.732, 5.412, 24.102], [6.988, 5.415, 24.103], [5.528, 6.892, 16.856], [4.409, 8.829, 18.692], [9.58, 0.291, 20.818], [9.569, 0.166, 22.997], [3.204, 8.917, 22.717], [2.88, 0.165, 24.532], [3.205, 5.416, 22.716], [0.479, 1.913, 22.515], [8.135, 0.163, 24.525], [4.32, 0.166, 23.008], [10.366, 9.409, 16.082], [8.696, 8.602, 15.191], [8.674, 9.017, 20.308], [5.384, 9.042, 20.356], [4.32, 3.667, 23.006], [6.905, 5.831, 19.137], [5.312, 5.334, 20.25], [1.133, 0.214, 18.917], [0.481, 8.91, 22.515], [8.452, 1.914, 22.709], [1.733, 1.914, 24.102], [2.878, 7.165, 24.53], [3.724, 7.284, 17.716], [5.451, 0.512, 16.922], [0.516, 1.282, 14.968], [6.541, 0.23, 10.059], [9.819, 6.066, 11.916], [7.855, 4.066, 10.794], [4.64, 9.205, 14.738], [-0.044, 2.428, 17.678], [6.345, 6.561, 10.791], [4.874, 5.244, 14.713], [9.204, 7.053, 20.87], [6.932, 3.944, 20.761], [1.547, 5.347, 20.083], [0.62, 5.634, 15.905], [6.971, -0.08, 20.641]]}, "run_times": ["melt and quench of 2 cells with the learned potential PET-MAD, 64 runs (158 atoms): 2,030 to 7,822 s each on 4 vCPUs (AMD EPYC, Intel Xeon).", "r²SCAN relaxation, 126 runs (158 atoms): 132 to 1,208 s each on 16 vCPUs (AMD EPYC, Intel Xeon).", "HSE06 single point, 4 runs (158 atoms): 403 to 913 s each on 16 vCPUs (AMD EPYC, Intel Xeon)."]}